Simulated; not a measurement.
{"formula": "Sr3GaIrO7", "space_group": "Cm", "property": "magnetic ground state among collinear orders", "method": {"name": "r²SCAN", "program": "The DFT code, and the DFT code for spin–orbit coupling, in r²SCAN's locally collinear form", "known_error": "On oxides and halides that come out as metals without a U in our tests, it told rightly whether a magnet has a net moment or is an antiferromagnet in 25 of 44, and gave moments to 32 of 38 that have no magnetic order. Its competing phases and elements may have used any of our builds. Put on one zero, their energies agreed within 0.13 meV per atom in nine of ten, but about one magnetic run in fifty ended in another state."}, "notes": ["The moments are spins alone, and a site's is that within a sphere whose radius is about 0.4 of its atom's shortest bond. That holds only a third to three quarters of a 4d or 5d ion's spin.", "A label such as Ir1 counts that element's sites, in the structure's order.", "The values with spin–orbit coupling rest on a further run, with no atom moved and the spins started along c. All the others leave it out.", "Without a U, r²SCAN can turn an insulating oxide or halide with moments into a metal.", "The magnetic orders were compared without spin–orbit coupling, which is strong on Ir, and can change which is lowest.", "r²SCAN can give a metal moments that are too large, or that the real one lacks, and can choose the wrong order."], "caution": "Some of these results are doubtful; see the notes after them.", "values": {"magnetic_order": "ferromagnetic", "kind_of_order_is_decided_in_this_method": false, "net_moment_μB_per_formula_unit": 2.0, "magnetisation_T": 0.15, "site_moments_μB": {"Ir1": 0.78, "Ir2": 0.78, "O9": 0.26, "O10": 0.26, "O13": 0.12, "O14": 0.11, "O12": 0.13, "O11": 0.17, "O4": 0.21, "O3": 0.21}, "spin_polarisation_at_fermi_level_percent": -95, "with_spin_orbit": {"sizes_of_spin_moments_μB": {"Ir": 0.69, "O": {"from": 0.01, "to": 0.24}}, "net_spin_moment_μB_per_formula_unit": 1.76}, "without_it_on_the_same_k_points": {"sizes_of_spin_moments_μB": {"Ir": 0.79, "O": {"from": 0.01, "to": 0.26}}, "net_spin_moment_μB_per_formula_unit": 2.0}, "list_of_orders_from_another_structure_or_filling": [{"order": "spins opposed in half of the Ir–Ir pairs at 3.86 Å and half at 10.94 Å", "energy_meV_per_magnetic_atom": -6.4}, {"order": "spins opposed in 3/4 of the Ir–Ir pairs at 3.86 Å and half at 10.94 Å (0.6 μB on Ir)", "energy_meV_per_magnetic_atom": -2.8}, {"order": "parallel spins", "energy_meV_per_magnetic_atom": 0}, {"order": "spins opposed in none of the Ir–Ir pairs at 3.86 Å and all at 10.94 Å", "energy_meV_per_magnetic_atom": 0.1}, {"order": "spins opposed in all of the Ir–Ir pairs at 3.86 Å and half at 10.94 Å (0.4 μB on Ir)", "energy_meV_per_magnetic_atom": 42}]}, "structure": {"cell": {"a": 21.516, "b": 3.88, "c": 7.703, "beta": 100.3}, "sites": [["Sr", "2a", 0, 0, 0], ["Sr", "2a", 0.0004, 0, 0.5053], ["Sr", "2a", 0.1664, 0, 0.086], ["Sr", "2a", 0.1699, 0, 0.5874], ["Sr", "2a", 0.3715, 0, 0.6877], ["Sr", "2a", 0.3728, 0, 0.19], ["Ga", "2a", 0.5749, 0, 0.291], ["Ga", "2a", 0.5753, 0, 0.7894], ["Ir", "2a", 0.781, 0, 0.3923], ["Ir", "2a", 0.7812, 0, 0.8942], ["O", "2a", 0.0867, 0, 0.2975], ["O", "2a", 0.0871, 0, 0.7948], ["O", "2a", 0.2852, 0, 0.3947], ["O", "2a", 0.2856, 0, 0.8959], ["O", "2a", 0.484, 0, 0.2518], ["O", "2a", 0.4844, 0, 0.7381], ["O", "2a", 0.5831, 0, 0.0442], ["O", "2a", 0.5918, 0, 0.5486], ["O", "2a", 0.6915, 0, 0.3208], ["O", "2a", 0.6916, 0, 0.8764], ["O", "2a", 0.7659, 0, 0.6356], ["O", "2a", 0.7987, 0, 0.152], ["O", "2a", 0.8762, 0, 0.4604], ["O", "2a", 0.8768, 0, 0.9215]], "relaxed_in": "r²SCAN", "starting_structure": "a calculated one, made by putting other elements into a structure from the Materials Project or the Crystallography Open Database and relaxing it with the learned potential PET-OMat"}, "ground_state": {"method": "r²SCAN", "program": "The DFT code, and the DFT code for spin–orbit coupling, in r²SCAN's locally collinear form", "energy_above_hull_meV_per_atom": 55}, "notes_on_the_results": {"notes": ["By their coarse meshes of k-points, the list's energies can be several meV off.", "The runs in the list of orders had another structure, spin state or filling of the orbitals than the ground state, so their energies don't measure the coupling of its spins.", "The polarisation is averaged over about 0.1 eV, and is negative since it favours the minority spin.", "The crystal's relaxation began in space group I4mm with 12 atoms in the primitive cell, and didn't keep that symmetry.", "The magnetic order is undecided, since an order that lay near or below parallel spins in rougher runs has no final run on this structure. The values are for the lowest that has one. The pairs that O bridges at over 140° are Ir–O–Ir at 3.84 Å (158°) and 3.87 Å (161 to 175°).", "This is the lowest state found from ten collinear starts. The list's distances and energies, per Ir, are from rougher runs with fewer k-points, on the structure to which parallel spins first relaxed. With the two compared states relaxed and with the full k-points, the best other state (spins opposed in 3/4 of the pairs at 3.86 Å and half at 10.94 Å) lies 4.1 meV per Ir higher. The list leaves out the state without moments, which lies at +80.", "Parallel spins gain 36 meV per Ir on leaving the crystal's symmetry, under which the electrons share a degenerate level's orbitals equally. That comes from filling some of those orbitals rather than others, together with the distortion, and mostly from the filling if the atoms hardly move.", "Another order, which lay 6.4 meV per Ir below parallel spins in the rougher runs, has no final run on this state's structure. So their lead may be smaller.", "The majority spin has a gap of 0.29 eV, with the Fermi level within 0.05 eV of its lower edge.", "By the formula's charges, its Ir has four 5d electrons, and in an octahedron spin–orbit coupling usually leaves such an ion with no moment (J = 0). So the real crystal may well have no moments on Ir, and no order of them. In our tests K₂OsBr₆ and Ba₂YIrO₆ kept their moments even with the coupling, though both are really non-magnetic (Warzanowski et al., doi:10.1103/PhysRevB.108.125120, 2023; and Hammerath et al., arXiv:1707.06027, 2017).", "With spin–orbit coupling, Ir's spin density can point many ways within each atom, and r²SCAN has no unique form for that. The run with it takes the locally collinear form, which follows the spin's direction at each point. The gap and Ir's spin can depend strongly on that choice, and on the code. The projected form, which is the DFT code's default and takes only the spin along one axis, tends to give narrower gaps, and the multicollinear form wider ones. None is known to be the most accurate.", "The integral of the spin density's size, whatever its direction, is 1.84 μB per formula unit with the coupling and 2.07 without it."]}}